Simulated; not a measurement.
{"formula": "Sc4PtCu2Zn", "space_group": "R-3m", "property": "plasma frequency and Fermi velocity", "method": {"name": "r²SCAN", "program": "The DFT code and BoltzTraP2 26.3.1", "known_error": "In our tests on 28 metals, its plasma frequencies missed the measured ones by 13% in the median and were mostly too high, most of all in the magnets Fe and FeSn, at 1.7 and 2.6 times the measured."}, "notes": ["BoltzTraP2 interpolated the bands from 1030 irreducible k-points. The sums over the Fermi surface are at 300 K, without spin–orbit coupling. The plasma frequency is Drude's, unscreened. All electrons are taken to have one mean free path λ, which isn't calculated. Correlations that make electrons heavier are left out."], "values": {"plasma_frequency_eV": 3.9, "rms_fermi_velocity_1e5_m_per_s": 4.27, "resistivity_times_mean_free_path_1e-16_ohm_m2": 14.3, "lowest_plasma_frequency_eV": 3.88, "highest_plasma_frequency_eV": 3.91, "resistivity_times_mean_free_path_along_best_axis_1e-16_ohm_m2": 14.2, "resistivity_times_mean_free_path_along_worst_axis_1e-16_ohm_m2": 14.4}, "structure": {"cell": {"a": 4.622, "c": 22.725}, "sites": [["Sc", "6c", 0, 0, 0.1228], ["Sc", "6c", 0, 0, 0.3734], ["Pt", "3a", 0, 0, 0], ["Cu", "6c", 0, 0, 0.2447], ["Zn", "3b", 0, 0, 0.5]], "relaxed_in": "r²SCAN", "starting_structure": "a calculated one from the Alexandria database"}, "ground_state": {"method": "r²SCAN", "program": "dft", "energy_above_hull_meV_per_atom": 0, "magnetic_order": "none"}, "notes_on_the_results": {"notes": ["The plasma frequency is 3.91 eV in the ab plane and 3.88 along c, with a root mean square of 3.90. On their own k-mesh, these sums have 0.56 states per eV and atom at the Fermi level.", "The resistivity times λ is 14.2 × 10⁻¹⁶ Ω m² in the ab plane and 14.4 along c, with a harmonic mean of 14.3."]}, "run_times": {"this_property": ["r²SCAN single point with band energies, 2 runs (8 atoms, 392 k-points): 17 s (bands at 58 k-points) and 21 s (bands at 144 k-points) on 4 vCPUs (AMD EPYC).", "r²SCAN single point with band energies, 5 runs (8 atoms, 392 k-points): from 12 s (bands at 320 k-points) to 21 s (bands at 1,030 k-points) on 16 vCPUs (AMD EPYC), summing to 73 s.", "BoltzTraP2, band interpolation and Boltzmann transport, 4 runs (8 atoms, 6 bands): from 4 s (58 irreducible k-points) to 8 s (1,030 irreducible k-points) on 4 vCPUs (Intel Xeon), summing to 21 s.", "Together these used 23 vCPU-minutes."]}}